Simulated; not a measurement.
{"formula": "Sc2IrCuGa4", "space_group": "Amm2", "property": "Mössbauer parameters", "of": {"nucleus": "193Ir"}, "method": {"name": "r²SCAN", "program": "dft", "known_error": "These runs use's own PAW data, which differ from the ground state's."}, "notes": ["Spin–orbit coupling is left out, which can move the gradients at and beside Ir. In our tests it moved some heavy elements' by next to nothing, and Bi's in Bi₂Se₃ by over half.", "The line was fitted to shifts from −2.26 to +0.26 mm/s, so one outside that range may be further off."], "values": {"sites": {"Ir": {"isomer_shift_mm_per_s": 0.3, "quadrupole_splitting_mm_per_s": 1.95, "Vzz_1e21_V_per_m2": 12.6, "asymmetry": 0.18, "Vzz_axis": "along a"}}}, "structure": {"cell": {"a": 6.508, "b": 4.119, "c": 9.703}, "sites": [["Sc", "2a", 0, 0, 0], ["Sc", "2b", 0.5, 0, 0.161], ["Ir", "2a", 0, 0, 0.2865], ["Cu", "2b", 0.5, 0, 0.8765], ["Ga", "4c", 0.205, 0, 0.7125], ["Ga", "4c", 0.3057, 0, 0.4494]], "relaxed_in": "r²SCAN", "starting_structure": "a calculated one from the Open Quantum Materials Database"}, "ground_state": {"method": "r²SCAN", "program": "dft", "energy_above_hull_meV_per_atom": 2, "magnetic_order": "none"}, "notes_on_the_results": {"notes": ["The parameters are for atoms at rest. Velocities are for the γ ray of 73 keV. The splitting has the sign of eQVzz, for the ground level's tabulated quadrupole moment Q of +751 mb (Stone, IAEA, INDC(NDS)-0833, 2021).", "By Löwdin's projections in the DFT code, Ir's d orbitals hold 8.11 electrons, and dxy + dx²−y² − (dxz + dyz)/2 − dz² is +0.10, with z along the axis of Vzz. These counts move charge from anions to cations, so they compare only between sites with like neighbours, and to about 0.03 electron. A positive imbalance makes Vzz more positive, but uneven p orbitals, which aren't counted, often outweigh it.", "The isomer shift is against Ir metal, from the density at the nucleus by a straight line that is fitted to the measured shifts of 7 sites. So few sites make the known error itself unsure, and five of them are complex ions, which we calculated in salts of our own choice."]}, "run_times": {"this_property": ["r²SCAN single point with electric field gradients (8 atoms, 3,240 k-points): 2.3 min on 4 vCPUs (Intel Xeon).", "r²SCAN single point with electric field gradients on a coarser k-mesh as a check (8 atoms, 1,536 k-points): 81 s on 4 vCPUs (Intel Xeon).", "r²SCAN single point (8 atoms, 750 k-points): 49 s on 4 vCPUs (AMD EPYC).", "Together these used 18 vCPU-minutes."]}}